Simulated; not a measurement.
{"fragment": "Al(CH3)2I", "formula": "AlC2H6I", "face": "Al₃Ti(110)", "about": "Part of a network of reactions for the thermal atomic layer deposition of Al3Ti on itself. The slab was cut from the crystal at rev-vdW-DF2's lattice (a = 3.833, c = 8.610 Å), and is 8.1 Å thick, with its lowest 57% of atoms held and Al outermost. In rev-vdW-DF2 it had the lowest surface energy of 23 endings of 9 low-index faces that aren't polar, each in its smallest cell, at chemical potentials midway between those of the film's equilibria with its two neighbouring solids. In rev-vdW-DF2's tests of this slab with Cl, CO and an adatom, a finer k-mesh than the energies' moved an energy of adsorption by up to 0.03 eV (1.9%), a wider cell (where the site was the same) by 0.007 eV (0.5%), and more held layers by 0.07 eV (4.5%), where the percentages are of those energies' mean size.", "method": "Plane-wave PAW DFT. rev-vdW-DF2 made the structures and vibrations, from starts that learned potentials proposed, and r²SCAN+rVV10, optB88-vdW and RPBE are single points on those structures. optB88-vdW is close kin to rev-vdW-DF2, so their agreement shows little, and RPBE has no dispersion, so it binds large fragments too weakly. A star marks what is adsorbed. Each fragment is alone in its cell on a clean face, where a film that grows is crowded and rough. Energies are electronic, with no zero-point energy unless they say so. The slab is Al66Ti18, with its lowest 48 atoms held, in a cell of 1.40 nm² by 25 Å, with a dipole correction. Its k-mesh is 2×2 shifted for structures and 3×3 shifted for energies, which are extrapolated from a Gaussian smearing of 0.2 eV. Each energy had a search for lower electronic states. rev-vdW-DF2's also tested for a magnet, and the other methods have spin only where it found one. Free molecules and solids were relaxed in rev-vdW-DF2 too, in cells and meshes of their own, and each method has one cutoff for them and the slab. Atoms count as bonded within 1.22 times the sum of their covalent radii plus 0.1 Å, and hollows of different stacking aren't told apart. Wavenumbers are with the slab held still, so by the reduced mass the stretch of a bond to one of its atoms is too low, by up to about half where that atom is much the lighter.", "search": "The learned potential PET-MAD relaxed 112 starts, which were made by docking it at random sites. It then tried 64 changes to the lowest. Another learned potential relaxed 144 more starts. DFT relaxed 5 of the proposed structures.", "known_errors": ["Against 9 binding energies of H, O and small molecules on Ru, Rh and Ir, derived from measurements, the mean absolute error was 0.33 eV (29% of the mean size) in rev-vdW-DF2, 0.49 (43%) in r²SCAN+rVV10, 0.33 (29%) in optB88-vdW and 0.29 (25%) in RPBE. In rev-vdW-DF2, all of them were too strong. RPBE's error is mostly that of NH₃ and two alkanes, which it binds too weakly or not at all. In rev-vdW-DF2, 7 differences between them of over 0.2 eV (0.61 on average) were 25% off, and 100% had the right sign. So rev-vdW-DF2 missed our pass mark (0.2 eV and 25%, with differences under 50% off and 85% right in sign). Trends between faces are barely tested. No measured case had a halogen, a precursor or a large ligand, or was on Mo or a compound.", "In all 26 whole reactions that were checked against tabulated enthalpies (of metal halides, carbonyls and RuO₄), all four methods put the way from the gaseous precursor to the film too far uphill, by a mean 1.6 to 1.9 eV a molecule (47% to 57% of the mean size). Their spread doesn't show this error, and how it's shared among the steps is unknown.", "A random 75 early fragments were searched again, about three times as hard and from another seed. In rev-vdW-DF2 that found a state over 0.1 eV lower (3% of a mean formation energy) in 6 of them, by at most 0.8 eV. The larger ones among them had had about 50 to 65 starts on PET-MAD, where later ones have 112."], "first_starts_that_became_something_else_on_PET-MAD": {"Al(CH3)2* + I*": 19, "Al(CH3)I* + CH3*": 4}, "adsorption_energy_eV": {"reaction": "Al(CH3)2I(g) → Al(CH3)2I*", "rev-vdW-DF2": -1.32, "r²SCAN+rVV10": -1.37, "optB88-vdW": -1.3, "RPBE": -0.38, "range": "0.99 eV, 91% of their mean size (0.07 eV without RPBE)", "signs": "agree"}, "formation_energy_eV": {"reaction": "Al(solid) + 2 CH4(g) + HI(g) → Al(CH3)2I* + 1.5 H2(g)", "rev-vdW-DF2": -1.05, "r²SCAN+rVV10": -1.04, "optB88-vdW": -1.23, "RPBE": -0.04, "range": "1.19 eV, 142% of their mean size (0.19 eV without RPBE)", "signs": "agree"}, "desorption": {"about": "Whole, by detailed balance with an ideal gas, assuming that every collision sticks with no barrier, on 15 sites a nm². It may react sooner. The adsorbate's atoms vibrate harmonically on a rigid slab, with imaginary modes and those under 50 cm⁻¹ raised to that, which understates the entropy of what is loosely bound.", "°C": [200, 300, 400], "rev-vdW-DF2_zero_point_change_on_adsorbing_eV": 0.0, "free_energy_of_adsorption_at_10_Pa_eV": {"rev-vdW-DF2": [0.05, 0.33, 0.6], "r²SCAN+rVV10": [0.0, 0.28, 0.55], "optB88-vdW": [0.07, 0.35, 0.62]}, "log10_rate_constant_per_s": {"rev-vdW-DF2": [4.3, 6.6, 8.2], "r²SCAN+rVV10": [3.8, 6.2, 7.8], "optB88-vdW": [4.6, 6.8, 8.4], "range": [0.8, 0.6, 0.6]}, "unbound_at_this_structure_or_too_weakly_bound_for_a_rate_in": ["RPBE"]}, "in_rev-vdW-DF2": {"bonded": "Al to 4 Al and 1 Ti; I to 2 Al", "bonds_to_the_slab_Å": {"Al1–Ti(s)": [2.92], "Al1–Al(s)": [2.97, 2.97, 3.11, 3.11], "I10–Al(s)": [2.91, 2.91]}, "own_bonds_Å": {"Al1–C2": 2.0, "Al1–C6": 2.0, "Al1–I10": 3.11}, "bader_charge_e": -0.66, "bader_charges_e": {"Al1": 1.51, "C2": -0.71, "C6": -0.71, "I10": -0.68}, "work_function_eV": {"clean": 4.3, "with_it": 4.56}, "d_band_centre_of_the_bonded_atoms_when_clean_eV": 1.23, "largest_move_of_a_slab_atom_Å": 0.08, "wavenumbers_cm-1": "26 37 64 87 111 113 129 131 163 168 175 199 530 559 574 616 625 704 1157 1164 1383 1387 1393 1395 2902 2902 2966 2968 2990 2990", "structure_Å": "Al1 0.00 0.00 1.66; C2 -1.63 -0.40 2.75; H3 -2.58 -0.04 2.34; H4 -1.48 0.08 3.73; H5 -1.73 -1.49 2.95; C6 1.64 -0.39 2.74; H7 1.75 -1.47 2.94; H8 2.59 -0.03 2.32; H9 1.49 0.09 3.73; I10 -0.01 2.98 2.55; Ti(s) 0.00 0.15 -1.26; Al(s) -1.38 -2.02 -0.03; Al(s) 1.38 2.30 0.08; Al(s) 1.38 -2.02 -0.03; Al(s) -1.38 2.29 0.07"}, "doubts": ["Some of these results are doubtful; see the notes after them."], "notes_on_the_results": {"doubts": ["In DFT 4 of its 5 starts didn't stay whole, and the lowest of those became Al(CH3)I* + CH3*, so this minimum may be a high and short-lived one, whose energy is no guide to how strongly the face binds it."]}, "run_times": ["a search for a fragment's poses with the learned potential PET-MAD (94 atoms): 469 s on 16 vCPUs (AMD EPYC).", "relaxations with a learned potential, and not DFT (94 atoms): 27 s on one shared H100.", "rev-vdW-DF2 relaxation of a slab, 6 runs (84 to 94 atoms): 22 to 1,302 s each on 16 vCPUs (AMD EPYC, Intel Xeon).", "rev-vdW-DF2 single point on a slab, with a search for lower electronic states, 3 runs (84 to 94 atoms): 16 to 228 s each on 16 vCPUs (AMD EPYC).", "r²SCAN+rVV10 single point on a slab, with a search for lower electronic states, 2 runs (84 to 94 atoms): 87 to 105 s each on 16 vCPUs (AMD EPYC).", "optB88-vdW single point on a slab, with a search for lower electronic states, 2 runs (84 to 94 atoms): 23 to 123 s each on 16 vCPUs (AMD EPYC, Intel Xeon).", "RPBE single point on a slab, with a search for lower electronic states, 2 runs (84 to 94 atoms): 21 to 49 s each on 16 vCPUs (AMD EPYC).", "rev-vdW-DF2 force constants of an adsorbate by finite differences in the DFT code, 2 runs (94 atoms): 900 to 1,240 s each on 16 vCPUs (Intel Xeon)."]}